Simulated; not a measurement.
{"formula": "Mg8Zn3Ga2", "space_group": "Cmmm", "property": "orbital make-up of the electronic states", "method": {"name": "r²SCAN, with Löwdin's projections of the states", "program": "our DFT code", "known_error": "In our tests on 61 crystals, our DFT code and VASP agreed within 0.05 eV on a centre and 1 point on a share nine times in ten, but another choice of orbitals often changes a share by 10 to 60% of itself, and typically moves a centre by 0.1 eV, or by 0.3 for an early metal's d and 0.7 for a metal's p."}, "notes": ["Our DFT code projects the states on free atoms' orbitals, made orthogonal by Löwdin's method, and our own script averages over energy, so counts and shares are approximate.", "A shell's centre is the mean energy of the middle 80% of its filled states, over all its element's atoms, and its marks are the means around their 10% and 90% points. Its count includes its share of the bonds, so a formally empty shell has one too.", "In our tests against measurement (in arXiv:1505.05245 and arXiv:2007.11150), r²SCAN put the d states of Zn and Cd 1.6 to 3.2 eV too high.", "Energies are from the Fermi level, and states are counted down to −17 eV. A shell may have gaps between its marks, so its centre is a mean and needn't be a level. Weight in a distant band can pull a mark far out, and the centre too.", "Densities of states are of both spins, and are converged to about 5%, except beside narrow peaks and in dips. Those at the Fermi level are averaged over about 0.1 eV, so beside a steep edge they take in its tail."], "caution": "Some of these results are doubtful; see the notes after them.", "values": {"filled_shells": {"Zn 3d": {"electrons_per_atom": 10.0, "centre_eV": -7.54, "lower_mark_eV": -7.8, "upper_mark_eV": -7.4}, "Ga 4s": {"electrons_per_atom": 1.7, "centre_eV": -6.4, "lower_mark_eV": -8.0, "upper_mark_eV": -2.4}, "Ga 4p": {"electrons_per_atom": 4.0, "centre_eV": -2.08, "lower_mark_eV": -4.3, "upper_mark_eV": -0.4}}, "states_at_the_fermi_level_per_eV_per_atom": 0.35, "mean_states_per_eV_per_atom_in_ranges_from_the_fermi_level": {"−1.5 to 0 eV": 0.4, "−0.3 to 0 eV": 0.37, "0 to 0.3 eV": 0.33, "0 to 1.5 eV": 0.28}, "shares_at_the_fermi_level_percent": {"Ga 4p": 37, "Ga 4s": 2, "the rest": 61}, "states_at_the_fermi_level_per_eV_per_atom_of_its_element": {"Zn 3d": 0.004, "Ga 4s": 0.037, "Ga 4p": 0.83}}, "structure": {"cell": {"a": 9.034, "b": 13.281, "c": 4.482}, "sites": [["Mg", "4i", 0, 0.1192, 0], ["Mg", "4i", 0, 0.3597, 0], ["Mg", "8q", 0.2485, 0.3694, 0.5], ["Zn", "2c", 0.5, 0, 0.5], ["Zn", "4g", 0.2674, 0, 0], ["Ga", "4j", 0, 0.242, 0.5]], "relaxed_in": "r²SCAN", "starting_structure": "a calculated one from the Alexandria database"}, "ground_state": {"method": "r²SCAN", "program": "our DFT code", "energy_above_hull_meV_per_atom": 78, "magnetic_order": "none"}, "notes_on_the_results": {"notes": ["Within 1.5 eV of the Fermi level the density of states, per eV and atom and averaged over about 0.1 eV, is highest (0.43) at −0.75 eV. Within 1.5 eV of the Fermi level it is lowest (0.23) at +1.35 eV.", "The rest of the states lies in shells that aren't named, such as most elements' outer s, or in no orbital, as between the atoms. At the Fermi level it is so large that the named shells are a poor description. Most metals' empty p shells aren't projected on, so their neighbours' counts and shares take in part of that weight."]}, "run_times": {"this_property": ["Our DFT code, r²SCAN single point with density of states (13 atoms, 200 k-points, 1,215-point k-mesh for the density of states): 30 s on 16 vCPUs (AMD EPYC)."]}}